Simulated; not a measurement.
{"formula": "Mg4Ta2O9", "space_group": "P-3c1", "property": "point defect", "of": {"defect": "Ta on Mg's site", "site": ["Mg", "4d", "1/3", "2/3", 0.3094]}, "method": {"name": "DD-RSH-CAM supercell at one k-point, with the atoms relaxed from where r²SCAN left them after a search in PBEsol, and corrected for its size, with r²SCAN's changes of energy in a larger supercell of 270 atoms", "program": "VASP 6.6.1, with our DFT code for the band gap and the permittivities, and pydefect 0.10.1 for the correction", "known_error": "This sort of defect wasn't checked systematically, but donors' levels deeper than 0.1 eV were 0.4 eV from measured ones on average, and anion vacancies' 0.2 eV; those tests had no larger supercell and no relaxation in the hybrid."}, "notes": ["Where Ta has a partly filled d or f shell, its levels are less sure, since its starting structures and spins come from semilocal functionals, and a hybrid too can misplace such a shell.", "Each charge's spin was chosen at a k-point that splits degenerate levels, and in PBEsol unless another came close there, so a higher one may be the true one. Only the nearest neighbours are listed, so longer bonds may be left out. An element's sites are numbered in the order in which the structure lists them.", "The remaining notes are on the crystal's structure and ground state.", "In a wide-gap oxide of Ti, V, Nb, Ta, Mo or W, the gap in r²SCAN is typically 0 to 15% below the measured edge of absorption, by our tests."], "caution": "Some of these results are doubtful; see the notes after them.", "structure": {"cell": {"a": 5.156, "c": 14.03}, "sites": [["Mg", "4d", "1/3", "2/3", 0.0162], ["Mg", "4d", "1/3", "2/3", 0.3094], ["Ta", "4c", 0, 0, 0.1426], ["O", "6f", 0.2885, 0, 0.25], ["O", "12g", 0.0287, 0.3467, 0.9153]], "relaxed_in": "r²SCAN", "starting_structure": "a measured one from the Crystallography Open Database"}, "values": {"host_band_gap_eV": 7.87, "stable_charges": [3, 2, 1, 0, -1, -2, -3], "transition_levels": [{"charges": "+3/+2", "above_valence_band_eV": 5.16, "below_conduction_band_eV": 2.71}, {"charges": "+2/+1", "above_valence_band_eV": 5.42, "below_conduction_band_eV": 2.45}, {"charges": "+1/0", "above_valence_band_eV": 6.09, "below_conduction_band_eV": 1.78}, {"charges": "0/-1", "above_valence_band_eV": 6.27, "below_conduction_band_eV": 1.59}, {"charges": "-1/-2", "above_valence_band_eV": 6.98, "below_conduction_band_eV": 0.89}, {"charges": "-2/-3", "above_valence_band_eV": 7.29, "below_conduction_band_eV": 0.58}], "capture_of_a_carrier": {"charge_before": 2, "captures": "hole", "zero_phonon_line_eV": 5.16, "relaxation_energy_eV": 1.38, "mean_phonon_energy_meV": 80, "huang_rhys_factor": 17.2, "classical_barrier_to_nonradiative_capture_eV": 2.59, "emission_peak_if_radiative_eV": 3.78, "emission_width_at_300_K_eV": 0.82}}, "ground_state": {"method": "r²SCAN", "program": "our DFT code", "energy_above_hull_meV_per_atom": 0, "magnetic_order": "none"}, "notes_on_the_results": {"notes": ["Charges from +3 to −3 were calculated, in a supercell of 120 atoms whose images lie 10.3 Å apart. There, at one mean-value k-point, away from Γ, VASP relaxed 75 defect structures with PBEsol, and then, with r²SCAN, the best at each charge that the defect held. A relaxation stops, often at its first step in the second functional, once it is predicted to gain under 4 meV more in the first or 8 meV in the second, and that gain is counted. One that runs out of steps may have up to 50 meV left. The size correction (after Kumagai and Oba) uses a static permittivity of 11.4 to 12.9 by axis. Each of two sites of Mg had its own search through the charges. The numbers here are for the site Mg2, on which the defect costs least in r²SCAN, to within 0.05 eV, at a charge of 0.", "VASP then relaxed the perfect cell and seven of the defect's structures in DD-RSH-CAM, on the same lattice. The perfect cell's atoms moved by up to 0.02 Å, which gained 0.41 eV, and the defect's structures were given the same moves beforehand. The valence-band top is the perfect cell's highest level, moved by r²SCAN's step from its k-point to the true top. The gap of 7.87 eV is DD-RSH-CAM's by our DFT code on r²SCAN's structure, plus the 0.18 eV by which relaxing widened it at the cell's k-point. These values leave out spin–orbit coupling, which narrows the ground state's gap by 0.06 eV. DD-RSH-CAM's share of exact exchange falls from 100% at short range to 28% at long range, which is the inverse of the crystal's electronic permittivity, and is half way between at 0.3 Å. Where a band edge is made of d levels whose shell isn't full, DD-RSH-CAM's gap can be far too wide: by 1 to 3 eV in the monoxides from MnO to NiO (Liu et al., 2020, J. Phys.: Condens. Matter 32, 015502). In our tests it is 0.7 eV too wide in TiO₂, whose shell is empty, and in LiCoO₂, whose cobalt has no moment, it is 6.5 eV where HSE06 gives 4.2.", "With r²SCAN, VASP also relaxed the states that are stable or nearly so in a larger supercell, of 270 atoms whose images lie 15.5 Å apart, and corrected them likewise. That changed their energies by −0.20 eV at +3, −0.05 eV at +2, +0.01 eV at +1, +0.01 eV at 0, −0.01 eV at −1, −0.07 eV at −2 and −0.11 eV at −3. DD-RSH-CAM wasn't run in that cell, and its energies at those charges are given the same changes. A still larger cell might move a level by up to as much again, either way.", "As the Fermi level rises through the gap, the defect's charge goes from +3 to +2, then +1, then 0, then −1, then −2, then −3. (+3/+2) lies 5.16 eV above the valence-band top and 2.71 eV below the conduction-band bottom. (+2/+1) lies 5.42 eV above the valence-band top and 2.45 eV below the conduction-band bottom. (+1/0) lies 6.09 eV above the valence-band top and 1.78 eV below the conduction-band bottom. (0/−1) lies 6.27 eV above the valence-band top and 1.59 eV below the conduction-band bottom. (−1/−2) lies 6.98 eV above the valence-band top and 0.89 eV below the conduction-band bottom. (−2/−3) lies 7.29 eV above the valence-band top and 0.58 eV below the conduction-band bottom.", "Counting from the valence-band top, the study from r²SCAN's energies, in HSE06's gap of 6.0 eV, has (+3/+2) at 4.10 eV; (+2/+1) at 4.20 eV; (+1/0) at 4.94 eV; (0/−1) at 5.09 eV; (−1/−2) at 5.76 eV. That puts (+3/+2) 1.86 eV, (+2/+1) 1.75 eV, (+1/0) 1.01 eV, (0/−1) 0.86 eV and (−1/−2) 0.19 eV below HSE06's conduction-band bottom.", "At a charge of +3, it has 6 O at 1.92 to 2.05 Å, where Mg had 6 O at 2.03 to 2.20 Å. At a charge of +2, with one unpaired electron and 82% of the atoms' spin on one Ta, it has 6 O at 1.94 to 2.14 Å, where Mg had 6 O at 2.03 to 2.20 Å. At a charge of +1, it has 6 O at 1.96 to 2.20 Å, where Mg had 6 O at 2.03 to 2.20 Å, and lies 0.3 Å off the site. At a charge of 0, with one unpaired electron and 69% of the atoms' spin on one Ta, it has 6 O at 2.02 to 2.22 Å, where Mg had 6 O at 2.03 to 2.20 Å, and lies 0.3 Å off the site. At a charge of −1, it has 6 O at 2.03 to 2.21 Å, where Mg had 6 O at 2.03 to 2.20 Å, and lies 0.3 Å off the site.", "The defect's own relaxation in DD-RSH-CAM gained 0.06 eV at +3, 0.10 eV at +2, 0.05 eV at +1, 0.06 eV at 0, 0.07 eV at −1, 0.05 eV at −2 and 0.17 eV at −3.", "At a charge of +2 the defect can capture a hole from the valence-band top, which frees 5.16 eV. The atoms then move, by 1.9 amu^½ Å in mass-weighted distance, and give 1.38 eV to phonons, so the emission peaks at 3.78 eV. Of that relaxation, 0.39 eV is the correction for the cell's size, mostly for the ions' polarisation beyond it. The motion and its forces are only those within the cell. By the forces that set off that motion, the phonons' mean energy is 80 meV, and so the Huang–Rhys factor is 17. That makes the band 0.78 eV wide at half its height in the cold, and 0.82 eV at 300 K. The two states' parabolas cross 2.6 eV up, which is the classical barrier to capture without light. Any error in DD-RSH-CAM's gap passes into these energies. Stiff modes rule the phonons' mean energy, so the Huang–Rhys factor is a lower bound. This isn't the light of a transition within Ta's own d or f shells, which wasn't calculated. This hybrid's light wasn't checked against measurement.", "The levels on the other site are only for information, and are from r²SCAN's energies in the first supercell, counted from HSE06's valence-band top. On Mg1 it costs 0.02 eV less in mid-gap, and has (+3/+2) at 4.05 eV; (+2/+1) at 4.61 eV; (+1/0) at 5.09 eV; (0/−1) at 5.10 eV; (−1/−2) at 5.57 eV.", "The charge 0 is stable by only 0.09 eV, which is within this method's error, so it may not be stable at all. In the study in r²SCAN, the last electron at a charge of −2 and −3 is bound hardly more deeply, if at all, than one that traps itself in the perfect crystal, which gains 0.65 eV with its self-interaction avoided. So it may belong or pass to the host, and those charges may not be stable."]}, "run_times": {"this_property": ["Our DFT code, r²SCAN DFPT permittivity and Born charges with their ground state (30 atoms, 36 k-points, further k-points of its own for the field's response): 14 s on 16 vCPUs (AMD EPYC).", "Our DFT code, RPA@r²SCAN dielectric matrix at one q-point with its ground state (30 atoms, 4 k-points, 1,347 empty bands, 150 eV screening cutoff): 45 s on 16 vCPUs (AMD EPYC).", "Our DFT code, DD-RSH-CAM single point (30 atoms, 36 k-points): 60 s on 16 vCPUs (AMD EPYC).", "Our DFT code, DD-RSH-CAM's screened stand-in single point with band energies (30 atoms, 36 k-points, bands at 3 k-points): 2.3 min on 16 vCPUs (Intel Xeon).", "Our DFT code, HSE06 single point with band energies (30 atoms, 36 k-points, bands at 3 k-points): 1.7 min on 16 vCPUs (AMD EPYC).", "Our DFT code, r²SCAN single point with band energies (30 atoms, 72 k-points, bands at 4 k-points): 19 s on 4 vCPUs (Intel Xeon 6975P-C).", "Our DFT code, r²SCAN DFPT Γ-point phonons, permittivity and Born charges with their ground state (30 atoms, 36 k-points, further k-points of its own for the field's response): 61 s on 16 vCPUs (AMD EPYC).", "pydefect, finite-size charge corrections, 92 runs: 2 to 3 s each on 4 vCPUs, summing to 3.5 min.", "Its runs, timed or not, include those on the perfect crystal, and the semilocal search for the defect's structures."]}}